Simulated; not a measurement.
{"formula": "GdPS4", "space_group": "I4_1/acd", "property": "phonon spectrum", "method": {"name": "harmonic phonons by finite displacements in r²SCAN", "program": "The DFT code for the forces and phonopy 4.13 for the interpolation, with our own scripts for the force constants and sums", "known_error": "In our tests of r²SCAN on magnetic insulators, mostly with a U, the highest optical frequency at Γ, without any longitudinal shift, was typically 1% from the measured one and at worst 35% (17 crystals), and the entropy, which lacks the spins' part, up to 22% too low (4)."}, "notes": ["The force constants are from frozen waves at 3 distinct wavevectors, on a superlattice that is at least 15 Å across.", "The LO–TO splitting is from Born charges and ε∞ found by perturbation theory with PBEsol, on the crystal as relaxed in PBEsol, so the longitudinal modes and the highest frequency are less sure than the rest.", "The sums over the modes are given whether or not the crystal survives to each temperature, and leave out anharmonicity, thermal expansion and the spins' part.", "An instability between the calculated wavevectors could be missed, as could a weak one to a uniform strain.", "The Debye temperature is that of a Debye spectrum with the same mean frequency, and can lie far from the usual one, which rests on the sound waves.", "The dispersion's lines are in the reciprocal axes of the conventional cell, and run from Γ up to the wave that doubles the primitive cell. A point with * is interpolated, which is least sure for the lowest branches, and can make a real mode imaginary. At ζ = 0 the longitudinal modes have their shift for that direction. Only the lowest and the highest modes are listed, and … stands for the rest.", "Wavevectors q are in the reciprocal axes of the conventional cell.", "The remaining notes are on the crystal's structure and ground state.", "The gap in r²SCAN is typically 20 to 30% too narrow, by our tests.", "r²SCAN can choose the wrong magnetic order, or give one to a crystal that really has none."], "caution": "The crystal's structure or ground state is in some doubt; see the notes after the results.", "values": {"has_imaginary_modes": false, "highest_frequency_cm-1": 598, "optical_frequencies_at_gamma_cm-1": [52, 52, 56, 56, 59, 59, 61, 63, 63, 67, 67, 67, 76, 77, 81, 81, 82, 85, 85, 91, 93, 93, 94, 100, 100, 100, 101, 102, 109, 112, 113, 113, 117, 119, 119, 121, 121, 123, 123, 123, 128, 128, 131, 136, 136, 136, 138, 143, 143, 149, 154, 154, 155, 156, 156, 163, 164, 167, 168, 168, 168, 168, 170, 171, 171, 180, 186, 186, 187, 190, 192, 195, 195, 197, 197, 208, 211, 246, 246, 246, 248, 248, 249, 249, 256, 256, 256, 256, 258, 260, 271, 271, 277, 278, 280, 280, 284, 284, 285, 289, 293, 293, 294, 294, 304, 304, 310, 311, 317, 423, 423, 428, 428, 428, 430, 430, 431, 555, 557, 557, 559, 559, 563, 565, 565, 566, 568, 570, 572, 574, 574, 574, 577, 578, 578, 580, 584, 584, 591, 596, 597], "frequencies_at_zone_boundary_cm-1": {"q = (0, 0, 1)": [34, 34, 47, 47, 48, 48, 61, 61, 62, 62, 66, 66, 67, 67, 75, 75, 81, 81, 84, 84, 87, 87, 91, 91, 94, 94, 99, 99, 101, 101, 107, 107, 108, 108, 109, 109, 116, 116, 123, 123, 127, 127, 128, 128, 134, 134, 137, 137, 142, 142, 146, 146, 147, 147, 153, 153, 156, 156, 160, 160, 168, 168, 168, 168, 169, 169, 170, 170, 184, 184, 185, 185, 190, 190, 195, 195, 197, 197, 209, 209, 242, 242, 249, 249, 253, 253, 256, 256, 257, 257, 260, 260, 265, 265, 270, 270, 273, 273, 283, 283, 287, 287, 293, 293, 294, 294, 305, 305, 306, 306, 314, 314, 425, 425, 427, 427, 427, 427, 430, 430, 557, 557, 560, 560, 560, 560, 563, 563, 565, 565, 573, 573, 576, 576, 578, 578, 581, 581, 587, 587, 590, 590, 598, 598], "q = (1/2, 1/2, 0)": [44, 44, 50, 50, 56, 56, 56, 56, 61, 61, 64, 64, 68, 68, 71, 71, 74, 74, 84, 84, 89, 89, 90, 90, 95, 95, 99, 99, 103, 103, 104, 104, 105, 105, 107, 107, 120, 120, 121, 121, 124, 124, 129, 129, 136, 136, 138, 138, 143, 143, 146, 146, 152, 152, 153, 153, 159, 159, 163, 163, 164, 164, 165, 165, 166, 166, 174, 174, 176, 176, 178, 178, 199, 199, 200, 200, 201, 201, 202, 202, 248, 248, 251, 251, 253, 253, 256, 256, 257, 257, 258, 258, 261, 261, 268, 268, 275, 275, 283, 283, 284, 284, 291, 291, 299, 299, 305, 305, 309, 309, 314, 314, 425, 425, 427, 427, 428, 428, 430, 430, 557, 557, 558, 558, 564, 564, 566, 566, 569, 569, 570, 570, 574, 574, 578, 578, 586, 586, 586, 586, 589, 589, 592, 592]}, "dispersion_cm-1": {"(ζ, 0, 0)": {"ζ = 0": [0, 0, 0, 52, 52, 57, 57, 59, 59, 61, 63, 63, 67, 67, 67, 76, 77, 81, 81, 82, 85, 85, "…", 584, 584, 584, 591, 596, 597], "ζ = 1/2*": [30, 38, 46, 52, 52, 53, 58, 59, 61, 64, 64, 64, 65, 69, 70, 73, "…", 588, 588, 589, 590, 591, 596], "ζ = 1": [34, 34, 47, 47, 48, 48, 61, 61, 62, 62, 66, 66, 67, 67, 75, 75, 81, 81, 84, 84, 87, 87, 91, 91, 94, 94, 99, 99, 101, 101, "…", 578, 578, 581, 581, 587, 587, 590, 590, 598, 598]}, "(ζ, ζ, 0)": {"ζ = 0": [0, 0, 0, 52, 52, 57, 57, 59, 59, 61, 63, 63, 67, 67, 67, 76, 77, 81, 81, 82, 85, 85, "…", 584, 584, 584, 591, 596, 597], "ζ = 1/4*": [23, 28, 43, 53, 56, 56, 57, 58, 58, 61, 62, 63, 65, 66, 67, "…", 586, 586, 587, 591, 593, 596], "ζ = 1/2": [44, 44, 50, 50, 56, 56, 56, 56, 61, 61, 64, 64, 68, 68, 71, 71, 74, 74, 84, 84, 89, 89, 90, 90, 95, 95, 99, 99, 103, 103, "…", 578, 578, 585, 585, 586, 586, 589, 589, 592, 592]}, "(0, 0, ζ)": {"ζ = 0": [0, 0, 0, 52, 52, 57, 57, 59, 59, 61, 63, 63, 67, 67, 67, 76, 77, 81, 81, 82, 85, 85, 91, 93, 93, "…", 584, 584, 591, 593, 596, 597], "ζ = 1/2*": [22, 22, 43, 46, 46, 58, 58, 60, 60, 61, 64, 64, 66, 66, 66, 77, 77, 84, 84, 85, 85, 88, 90, 92, 95, 95, "…", 586, 586, 590, 595, 595, 597], "ζ = 1": [34, 34, 47, 47, 48, 48, 61, 61, 62, 62, 66, 66, 67, 67, 75, 75, 81, 81, 84, 84, 87, 87, 91, 91, 94, 94, 99, 99, 101, 101, "…", 578, 578, 581, 581, 587, 587, 590, 590, 598, 598]}}, "density_of_states": {"bin_width_cm-1": 40, "percent_of_modes": [1, 11, 14, 14, 13, 2, 13, 9, 0, 0, 6, 0, 0, 3, 14]}, "mean_frequency_cm-1": 249, "mean_frequency_by_element_cm-1": {"Gd": 94, "P": 419, "S": 245}, "debye_temperature_of_the_mean_frequency_K": 478, "widest_gap_cm-1": 124, "branch_groups": [{"branches": 80, "range_cm-1": [0, 211], "kinetic_energy_percent": {"S": 62, "Gd": 30}}, {"branches": 32, "range_cm-1": [242, 317], "kinetic_energy_percent": {"S": 90}}, {"branches": 8, "range_cm-1": [423, 431], "kinetic_energy_percent": {"S": 100}}, {"branches": 24, "range_cm-1": [555, 598], "kinetic_energy_percent": {"P": 61, "S": 39}}], "zero_point_energy_meV_per_atom": 46.3, "vibrational_free_energy_meV_per_atom": {"50 K": 46, "100 K": 42, "200 K": 27, "298 K": 1, "600 K": -115, "1000 K": -328}, "vibrational_entropy_J_per_K_mol_atoms": {"50 K": 3.2, "100 K": 9.6, "200 K": 20.5, "298 K": 28.6, "600 K": 44.6, "1000 K": 57.0}, "isochoric_heat_capacity_J_per_K_mol_atoms": {"50 K": 6.1, "100 K": 12.5, "200 K": 18.8, "298 K": 21.5, "600 K": 23.9, "1000 K": 24.6}, "isochoric_specific_heat_at_298_K_J_per_g_K": 0.407, "mean_on_site_force_constant_N_per_m": {"Gd": 103, "P": 395, "S": 152}, "rms_displacement_along_one_axis_at_298_K_Å": {"Gd": 0.099, "P": 0.094, "S": 0.112}, "rms_displacement_along_one_axis_at_0_K_Å": {"Gd": 0.037, "P": 0.047, "S": 0.056}, "rms_displacement_by_axis_at_298_K_Å": {"Gd": {"c": 0.092, "perpendicular to c": 0.102}, "P": {"c": 0.086, "perpendicular to c": 0.097}, "S": {"c": 0.108, "perpendicular to c": 0.114}}}, "structure": {"origin_choice": 2, "cell": {"a": 10.809, "c": 19.174}, "sites": [["Gd", "8a", 0, 0.25, 0.375], ["Gd", "8b", 0, 0.25, 0.125], ["P", "16e", 0.0375, 0, 0.25], ["S", "32g", 0.0664, 0.0035, 0.8385], ["S", "32g", 0.0896, 0.1133, 0.0029]], "relaxed_in": "r²SCAN", "starting_structure": "a measured one from the Crystallography Open Database"}, "ground_state": {"method": "r²SCAN", "program": "dft", "energy_above_hull_meV_per_atom": 0, "magnetic_order": "antiferromagnetic", "kind_of_order_is_decided_in_this_method": false}, "notes_on_the_results": {"notes": ["The optical frequencies at Γ are without the shift of the longitudinal modes, which takes none above the highest.", "The zone's boundary is listed only where a wave doubles the cell. The softest mode there has 60% of its kinetic energy on Gd and 34% on S, and moves the atoms mostly perpendicular to c.", "The forces are those of its calculated antiferromagnetic order at 0 K.", "The remaining notes are on the crystal's structure and ground state.", "Learned potentials relaxed some other structures of this formula and put them higher, and DFT didn't calculate them, so one may still be lower.", "The magnetic order is undecided, since the lowest states are too close to rank with confidence.", "The gap depends on the order: in r²SCAN and on the same k-points, another state, with a net moment of 1.8 μB per formula unit, has a gap that is 0.06 eV narrower."]}, "run_times": {"this_property": ["r²SCAN single point, 50 runs (spin-polarised): from 60 s (48 atoms, 32 k-points) to 5.9 min (96 atoms, 16 k-points) on 16 vCPUs (AMD EPYC), summing to 2.4 h.", "PBEsol single point, 2 runs (48 atoms, spin-polarised): 18 s (16 k-points) and 29 s (36 k-points) on 16 vCPUs (AMD EPYC).", "PBEsol relaxation (48 atoms, 16 k-points, spin-polarised, 6 steps): 36 s on 16 vCPUs (AMD EPYC).", "PBEsol single point with band energies, 2 runs (48 atoms, 36 k-points, spin-polarised): 69 s (bands at 22 k-points) and 87 s (bands at 32 k-points) on 16 vCPUs (AMD EPYC).", "PBEsol DFPT permittivity and Born charges with their ground state (48 atoms, 16 k-points, further k-points of its own for the field's response, spin-polarised): 2.2 min on 16 vCPUs (AMD EPYC).", "phonopy, phonon spectrum and thermal properties from given force constants (48 atoms): 9 s on 4 vCPUs (AMD EPYC).", "phonopy, phonon density of states from given force constants (48 atoms): 3 s on 4 vCPUs (AMD EPYC).", "phonopy, phonon dispersion from given force constants (48 atoms): 3 s on 4 vCPUs (AMD EPYC).", "Together these used 41 vCPU-hours."]}}